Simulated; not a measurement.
{"formula": "CoCl2", "space_group": "R-3m", "property": "the electronic and static permittivities, Born charges and optical vibrations at Γ", "method": {"name": "the dielectric response, starting from the crystal as relaxed in r²SCAN+U+rVV10 (U = 2.3 eV on Co)", "program": "our DFT code", "run_in": "r²SCAN+U+rVV10, with HSE06's ε∞", "by_quantity": ["birefringence: HSE06, on the structure from r²SCAN+U+rVV10, of the electrons alone, at long wavelengths; in size", "electronic permittivity: HSE06, on the structure from r²SCAN+U+rVV10", "refractive index: HSE06, on the structure from r²SCAN+U+rVV10, of the electrons alone, at long wavelengths"], "in_general": "Perturbation theory gives the electronic permittivity and, except in most magnets, the Born charges. Where it can't take the ground state's functional, another stands in. Harmonic vibrations give the ions' part. Against measurements, r²SCAN's electronic permittivity was typically 5% off (HSE06's 2%), at worst 31% high or 66% low, and the top frequency 3%. Across 120 crystals, r²SCAN's static permittivity was typically 4% off below 20, and 21% above. Our DFT code gives the electrons' response and force constants. A repeat uses VASP. Our own scripts take slopes where runs give only forces or Berry phases, impose symmetry and sum rules, find the modes, and apply Gonze and Lee's formulas."}, "caution": "Some of these results are doubtful; see the notes after them.", "structure": {"cell": {"a": 3.555, "c": 17.177}, "sites": [["Co", "3a", 0, 0, 0], ["Cl", "6c", 0, 0, 0.2559]], "relaxed_in": "r²SCAN+U+rVV10 (U = 2.3 eV on Co)", "starting_structure": "a measured one from the Crystallography Open Database"}, "values": {"electronic_permittivity": "3.41 (in HSE06, on the structure from r²SCAN+U+rVV10)", "static_permittivity": 5.4, "refractive_index": "1.848 (in HSE06, on the structure from r²SCAN+U+rVV10)", "birefringence": "0.192 (in HSE06, on the structure from r²SCAN+U+rVV10)", "lowest_optical_vibration_at_Γ_in_cm⁻¹": "163 (in r²SCAN+U+rVV10)", "highest_vibration_at_Γ_without_the_longitudinal_shift_in_cm⁻¹": "256 (in r²SCAN+U+rVV10)", "highest_vibration_at_Γ_with_the_longitudinal_shift_in_cm⁻¹": 290}, "notes_on_the_results": {"notes": ["Our DFT code calculated the vibrations at Γ and the Born charges in r²SCAN+U+rVV10, from the forces and the Berry phases with atoms moved, for the relaxed crystal, in its magnetic order. Perturbation theory here doesn't take that functional with spin, so the electronic permittivity is HSE06's, on the same structure. The field's k-mesh was a little too coarse. So the response is corrected by half of the change that PBEsol+U shows from that mesh to a converged one, since HSE06's electronic permittivity changed by about that share in our tests. Uncorrected, its mean is 3.37. In our tests HSE06's electronic permittivity was 5% below the measured one in MnO, and 7 to 25% below PBEsol+U's in four oxides.", "Electronic permittivity ε∞, with the ions held: 3.65 in the plane of a and b and 2.95 along c, with a mean of 3.41. Well below the gap and above the vibrations, the mean gives a refractive index of 1.848, and the birefringence is 0.192, with the lower index for a field along c.", "Born charges in e, as means over directions: Co +1.99 (principal values +1.33, +2.32 and +2.32), Cl −0.99 (principal values −1.16, −1.16 and −0.67).", "Static permittivity, with the ions free and the cell held: 6.35 in the plane of a and b and 3.64 along c, with a mean of 5.45. Of the 2.03 that the ions add to the mean, 1.80 comes from the vibration at 220 cm⁻¹ (kinetic energy 55% Co and 45% Cl) and 0.23 from that at 250 cm⁻¹ (55% Co and 45% Cl). The polar vibrations' mean frequency, weighted by what each adds and taken over inverse squares, is 223 cm⁻¹.", "Optical vibrations at Γ, without the longitudinal shift, in cm⁻¹: 163 (×2), 220* (×2), 250*, 256. Those marked * are infrared-active. The lowest one's kinetic energy is 100% Cl, and the highest one's 100% Cl. With the field that a long polar wave brings, the highest frequency in any direction is 290 cm⁻¹, and that vibration's kinetic energy is 55% Co and 45% Cl.", "For comparison, the crystal was relaxed again and calculated wholly in PBEsol, with a U of 3.32 eV on Co, without dispersion forces. Its volume there is 5.8% larger. That gives a mean electronic permittivity of 3.62 and a static one of 5.38, with the lowest vibration at 163 cm⁻¹."], "on_the_method": {"caveats": ["Our DFT code calculated the vibrations at Γ and the Born charges in r²SCAN+U+rVV10, from the forces and the Berry phases with atoms moved, for the relaxed crystal, in its magnetic order. Perturbation theory here doesn't take that functional with spin, so the electronic permittivity is HSE06's, on the same structure. The field's k-mesh was a little too coarse. So the response is corrected by half of the change that PBEsol+U shows from that mesh to a converged one, since HSE06's electronic permittivity changed by about that share in our tests. Uncorrected, its mean is 3.37. In our tests HSE06's electronic permittivity was 5% below the measured one in MnO, and 7 to 25% below PBEsol+U's in four oxides."]}}, "run_times": {"this_calculation": ["Our DFT code, r²SCAN+U+rVV10 finite-difference Γ-point phonons with their ground state (6 atoms, 100 k-points, spin-polarised): 92 s on 16 vCPUs (AMD EPYC).", "Our DFT code, r²SCAN+U+rVV10 single point with Berry-phase polarisation (6 atoms, 7×7×7 k-mesh, spin-polarised): 1.7 min on 4 vCPUs (Intel Xeon).", "Our DFT code, r²SCAN+U+rVV10 single point with Berry-phase polarisation, 3 runs (6 atoms, 7×7×7 k-mesh, spin-polarised): 32 to 56 s each on 16 vCPUs, summing to 2.0 min.", "Our DFT code, HSE06 single point (6 atoms, 16 k-points, spin-polarised): 9 s on 16 vCPUs (Intel Xeon).", "Our DFT code, HSE06 DFPT permittivity and Born charges with their ground state (6 atoms, 16 k-points, spin-polarised): 1.9 min on 16 vCPUs (Intel Xeon).", "Our DFT code, PBEsol+U single point, 7 runs (6 atoms, spin-polarised): from 2 s (49 k-points, light settings) to 32 s (432 k-points) on 4 vCPUs (Intel Xeon), summing to 55 s.", "Our DFT code, PBEsol+U search for the lowest filling of the orbitals, 3 runs (6 atoms, 16 k-points, spin-polarised, light settings): 2 to 4 s each on 4 vCPUs (Intel Xeon), summing to 9 s.", "Our DFT code, PBEsol+U single point with band energies, 4 runs (6 atoms, spin-polarised): from 13 s (289 k-points, bands at 60 k-points) to 49 s (432 k-points, bands at 61 k-points) on 4 vCPUs (Intel Xeon), summing to 2.2 min.", "Our DFT code, PBEsol+U DFPT permittivity and Born charges with their ground state, 2 runs (6 atoms, spin-polarised): 62 s (16 k-points) and 6.4 min (128 k-points, 128-point k-mesh for the field's response in a reduced basis, 576-point k-mesh for the sum of the electric susceptibility) on 4 vCPUs (Intel Xeon).", "Our DFT code, PBEsol+U relaxation, 3 runs (6 atoms, spin-polarised): from 13 s (100 k-points, 2 steps) to 33 s (100 k-points, 11 steps) on 4 vCPUs (Intel Xeon), summing to 63 s.", "Our DFT code, PBEsol+U DFPT Γ-point phonons, permittivity and Born charges with their ground state (6 atoms, 128 k-points, 128-point k-mesh for the field's response in a reduced basis, 576-point k-mesh for the sum of the electric susceptibility, spin-polarised): 79 s on 16 vCPUs (Intel Xeon).", "Together these used 2.7 vCPU-hours."]}}